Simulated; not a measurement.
{"formula": "NiPd2Pt2", "space_group": "I4/mmm", "property": "vacancy", "of": {"defect": "Pt vacancy", "charge": 0}, "method": {"name": "r²SCAN supercell, relaxed in a fixed cell", "program": "dft", "known_error": "In 25 pure metals the vacancy's energy was 0.3 eV from the measured one on average and up to 1.1 eV off; no alloy or metallic compound was checked, and of magnetic compounds only two oxides, whose O vacancies were 0.3 and 0.9 eV too high."}, "notes": ["It is in a ferromagnetic supercell of 60 atoms that repeats every 9.9 Å.", "In the compound the chemical potential of Pt is at most its element's, and wherever it is lower, the vacancy costs less by as much.", "The values leave out spin–orbit coupling.", "The remaining notes are on the crystal's structure and ground state.", "r²SCAN can give a metal moments that are too large, or that the real one lacks, and can choose the wrong order."], "values": {"formation_energy_with_its_atom_put_in_its_element_eV": 1.66, "the_same_with_no_atom_moved_eV": 1.83, "element_as": "fcc Pt (space group Fm-3m)", "change_of_net_moment_muB": -1.1}, "structure": {"cell": {"a": 2.737, "c": 19.079}, "sites": [["Ni", "2a", 0, 0, 0], ["Pd", "4e", 0, 0, 0.1972], ["Pt", "4e", 0, 0, 0.4093]], "relaxed_in": "r²SCAN", "starting_structure": "a guess, made by putting other elements into another crystal's structure, and relaxing or resizing it with learned potentials"}, "ground_state": {"method": "r²SCAN", "program": "dft", "energy_above_hull_meV_per_atom": 0, "magnetic_order": "ferromagnetic"}, "notes_on_the_results": {"notes": ["Relaxing moves the nearest atoms: 4 Ni by 0.06 Å inwards; 4 Pt by 0.03 Å inwards; 4 Pd by 0.06 Å inwards.", "A learned potential (PET-OMat) gave DFT its first guess, and found no other low minimum by pushing the atoms around this vacancy."]}, "run_times": {"this_property": ["The learned potential PET-OMat, relaxations of a supercell with a vacancy (59 atoms, 1 defect position): 33 s on 16 vCPUs (AMD EPYC).", "r²SCAN relaxation in a fixed cell, 2 runs (3×3×3 k-mesh, spin-polarised, 4 steps): 4.0 min (60 atoms) and 4.4 min (59 atoms) on 16 vCPUs (AMD EPYC).", "r²SCAN single point, 2 runs (5 atoms, spin-polarised): 34 s (324 k-points) and 2.5 min (2,160 k-points) on 4 vCPUs (AMD EPYC).", "r²SCAN single point, 2 runs (59 atoms, spin-polarised): 3.7 min (3×3×3 k-mesh) and 18 min (180 k-points) on 16 vCPUs (AMD EPYC).", "Together these used 8.3 vCPU-hours.", "Its runs, timed or not, include those on the perfect crystal, but not any shared ones behind its element's energy."]}}